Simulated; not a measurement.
{"formula": "CdZnTe2", "space_group": "I-42d", "property": "point defect", "of": {"defect": "Cd on Zn's site"}, "method": {"name": "HSE06 supercell at one k-point, with the atoms held where r²SCAN+rVV10 left them after a search in PBEsol, and corrected for its size", "program": "VASP 6.6.1, with our DFT code for the band gap and the permittivities, and pydefect 0.10.1 for the correction", "known_error": "This sort of defect wasn't checked systematically, but donors' levels deeper than 0.1 eV were 0.3 eV from measured ones on average, and anion vacancies' 0.5 eV."}, "notes": ["Charges from +2 to −2 were calculated, in a supercell of 48 atoms whose images lie 11.8 Å apart. There, at one mean-value k-point, away from Γ, VASP relaxed twelve defect structures with PBEsol, and then, with r²SCAN+rVV10, the best at each charge that the defect held. A relaxation stops, often at its first step in the second functional, once it is predicted to gain under 4 meV more in the first or 8 meV in the second, and that gain is counted. One that runs out of steps may have up to 50 meV left. The size correction (after Kumagai and Oba) uses a static permittivity of 10.4 to 10.6 by axis.", "An electron that might trap itself beside it wasn't sought. Only the nearest neighbours are listed, so longer bonds may be left out.", "The remaining notes are on the crystal's structure and ground state.", "Only estimates put some other structures of this formula higher, so one may still be lower. They rest partly on a stored DFT result in VASP's r²SCAN+rVV10, shifted by a fit to the scale of our DFT code's r²SCAN+rVV10, and partly on a structure that a learned potential relaxed, and DFT didn't.", "The gap in r²SCAN+rVV10 is typically 20 to 30% too narrow, by our tests.", "With spin–orbit coupling a gap in r²SCAN+rVV10 is usually too narrow, so it needn't be nearer the real one than the gap without."], "values": {"host_band_gap_eV": 1.88, "stable_charges": [0], "transition_levels": []}, "structure": {"cell": {"a": 6.321, "c": 12.476}, "sites": [["Cd", "4a", 0, 0, 0], ["Zn", "4b", 0, 0, 0.5], ["Te", "8d", 0.2745, 0.25, 0.125]], "relaxed_in": "r²SCAN+rVV10", "starting_structure": "a calculated one from the Materials Project"}, "ground_state": {"method": "r²SCAN+rVV10", "program": "our DFT code", "energy_above_hull_meV_per_atom": 4, "magnetic_order": "none"}, "notes_on_the_results": {"notes": ["VASP then ran HSE06 on one of the defect's structures and on the perfect cell, with the atoms held. Those are the states that were stable in r²SCAN or might become so, and the hybrid hasn't tested any other charge. The valence-band top is the perfect cell's highest level, moved by r²SCAN's step from its k-point to the true top, and the gap of 1.9 eV is HSE06's by our DFT code. These values leave out spin–orbit coupling, which narrows the ground state's gap by 0.26 eV.", "The defect is neutral at every Fermi level, with no level found in the gap. No positive state was found to be stable in the gap. No negative state was found to be stable in the gap.", "Counting from the valence-band top, the study from r²SCAN+rVV10's energies, in the same gap, has no level in the gap.", "At a charge of 0, it has 4 Te at 2.79 Å, where Zn had 4 Te at 2.64 Å."]}, "run_times": {"this_property": ["Our DFT code, r²SCAN single point, 2 runs (8 atoms): 7 s (36 k-points) and 10 s (147 k-points) on 4 vCPUs (AMD EPYC).", "Our DFT code, r²SCAN single point with band energies, 3 runs (8 atoms): from 8 s (36 k-points, bands at 3 k-points) to 14 s (36 k-points, bands at 39 k-points) on 4 vCPUs, summing to 34 s.", "Our DFT code, HSE06 single point (8 atoms, 75 k-points): 38 s on 16 vCPUs (AMD EPYC).", "Our DFT code, r²SCAN DFPT Γ-point phonons, permittivity and Born charges with their ground state (8 atoms, 5×5×5 k-mesh, 7×7×7 k-mesh for the density and further k-points of its own for the field's response): 1.8 min on 16 vCPUs (AMD EPYC).", "pydefect, finite-size charge corrections, 12 runs: 2 to 3 s each on 4 vCPUs (Intel Xeon), summing to 25 s.", "Its runs, timed or not, include those on the perfect crystal, and the semilocal search for the defect's structures."]}}